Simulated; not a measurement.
{"material": "amorphous Si₀.₆Zn₀.₄O₁.₆ on 4H-SiC", "family": "amorphous insulators on GaN and silicon carbide", "design": {"channel": "4H-SiC", "host": "Si", "guest": "Zn", "share": 0.4, "nitrogen": 0}, "what": "one periodic stack of amorphous Si₀.₆Zn₀.₄O₁.₆ and 4H-SiC(0001), with two interfaces", "formula": "Zn18C120H24O84Si147", "method": "Quenched from the melt with the learned potential PET-MAD, and partly relaxed in r²SCAN with the channel's inner planes held. The barriers use this stack's line-up, HSE06 edges for the channel, and dielectric-dependent PBE0 edges for the vibrating glass. The channel is two mirrored halves, whose backs are capped with hydrogen and face each other across a gap.", "check_against_measurements": {"summary": "Barriers for holes were compared with 18 photoemission values from three groups, mostly of simple oxides on GaN. A change of insulator within one group's values was 0.63 eV off, against 1.03 eV for predicting no change, but among the metal oxides alone it was hardly better than predicting no change. Barriers for electrons failed the same check (1.6 eV off, no better than no change), and oxynitrides, the interface's own dipole and the other properties are unchecked.", "properties": {"barrier for holes": {"bar": "missed, with an error in a change of 0.63 eV, where 0.5 was allowed and predicting no change gives 1.03", "least_change_taken_as_resolved": "0.65 eV"}}, "failed": {"barrier for electrons": "an error in a change of 1.63 eV, against a bar of 0.50 and 1.60 for predicting no change"}}, "known_limit": "Against 12 measured cases on GaN and SiC, ten of this method's conduction edges were within about 0.8 eV, as often high as low. MgO's was about 3 eV too low, and that of an oxide of Al and Ti 1.5 eV too high. So a change in the barrier for electrons between insulators was no better than predicting none.", "caveats": ["By our own rule, a cell is partly crystallised if its cations' strongest Bragg peak is over half a perfect crystal's. Glassy ones have 0.15 to 0.4 of it, and some lie between.", "The hybrid's gaps of these glasses can miss those of real films by about 2 eV either way. Silica's is 9.9 eV against a measured 8.9 (Afanas'ev and Stesmans, 2000), and MgO's barriers on GaN are 2.3 eV for holes and 0.1 for electrons, against a measured 1.2 and 2.8 (Supardan and colleagues, 2019)."], "against_photoemission": "This very pair wasn't compared. In the check's SiO₂ on 4H-SiC, the insulator's conduction edge over the channel's valence edge is 0.13 eV above one group's measured value, and the barrier for holes is 0.88 eV above one group's measured value. This design may miss by another amount.", "quench_ps": 13.8, "partly_crystallised": false, "strongest_bragg_peak_of_the_cations": 0.211, "barriers_ev": {"electrons": 1.301, "holes": 2.58}, "r2scan_gap_at_one_k_point_ev": 2.463, "largest_force_left_ev_angstrom": 0.109, "structure_from_learned_potential": {"lattice_angstrom": [[9.228, 5.328, 0.0], [-9.228, 5.328, 0.0], [0.0, 0.0, 47.009]], "sites_fractional": [["Si", 0.9983, 0.5047, 0.5842], ["Si", 0.1673, 0.8351, 0.5816], ["Si", 0.0013, 0.0016, 0.5846], ["Si", 0.169, 0.3364, 0.5831], ["Si", 0.3337, 0.6653, 0.5807], ["Si", 0.3365, 0.1671, 0.5827], ["Si", 0.4979, 0.5004, 0.5817], ["Si", 0.6702, 0.835, 0.5849], ["Si", 0.4971, 0.9996, 0.5824], ["Si", 0.6635, 0.3388, 0.5826], ["Si", 0.8334, 0.6668, 0.583], ["Si", 0.8312, 0.1697, 0.5866], ["C", 0.1661, 0.667, 0.5694], ["C", 0.3331, 0.001, 0.5685], ["C", 0.1686, 0.1686, 0.5707], ["C", 0.3324, 0.4991, 0.5676], ["C", 0.5029, 0.8351, 0.5703], ["C", 0.498, 0.3347, 0.5687], ["C", 0.6671, 0.6681, 0.5703], ["C", 0.8336, 0.0033, 0.5713], ["C", 0.6654, 0.1694, 0.5709], ["C", 0.8328, 0.5009, 0.5692], ["C", 0.9992, 0.8343, 0.5698], ["C", 0.9996, 0.3359, 0.5718], ["Si", 0.166, 0.6662, 0.5292], ["Si", 0.3332, 0.0003, 0.5289], ["Si", 0.167, 0.1671, 0.5299], ["Si", 0.3328, 0.4992, 0.5285], ["Si", 0.5013, 0.834, 0.5296], ["Si", 0.4994, 0.3334, 0.529], ["Si", 0.667, 0.6674, 0.5297], ["Si", 0.8332, 0.0007, 0.5305], ["Si", 0.6669, 0.1673, 0.5301], ["Si", 0.8334, 0.5, 0.5293], ["Si", 0.9995, 0.8336, 0.5296], ["Si", 0.9996, 0.3336, 0.5304], ["C", 0.1667, 0.5, 0.5161], ["C", 0.3333, 0.8333, 0.5161], ["C", 0.1667, 1.0, 0.5161], ["C", 0.3333, 0.3333, 0.5161], ["C", 0.5, 0.6667, 0.5161], ["C", 0.5, 0.1667, 0.5161], ["C", 0.6667, 0.5, 0.5161], ["C", 0.8333, 0.8333, 0.5161], ["C", 0.6667, 1.0, 0.5161], ["C", 0.8333, 0.3333, 0.5161], ["C", 0.0, 0.6667, 0.5161], ["C", 0.0, 0.1667, 0.5161], ["Si", 0.1667, 0.5, 0.4758], ["Si", 0.3333, 0.8333, 0.4758], ["Si", 0.1667, 1.0, 0.4758], ["Si", 0.3333, 0.3333, 0.4758], ["Si", 0.5, 0.6667, 0.4758], ["Si", 0.5, 0.1667, 0.4758], ["Si", 0.6667, 0.5, 0.4758], ["Si", 0.8333, 0.8333, 0.4758], ["Si", 0.6667, 1.0, 0.4758], ["Si", 0.8333, 0.3333, 0.4758], ["Si", 0.0, 0.6667, 0.4758], ["Si", 0.0, 0.1667, 0.4758], ["C", 0.1667, 0.6667, 0.4624], ["C", 0.3333, 0.0, 0.4624], ["C", 0.1667, 0.1667, 0.4624], ["C", 0.3333, 0.5, 0.4624], ["C", 0.5, 0.8333, 0.4624], ["C", 0.5, 0.3333, 0.4624], ["C", 0.6667, 0.6667, 0.4624], ["C", 0.8333, 0.0, 0.4624], ["C", 0.6667, 0.1667, 0.4624], ["C", 0.8333, 0.5, 0.4624], ["C", 0.0, 0.8333, 0.4624], ["C", 0.0, 0.3333, 0.4624], ["Si", 0.1667, 0.6667, 0.4223], ["Si", 0.3333, 0.0, 0.4223], ["Si", 0.1667, 0.1667, 0.4223], ["Si", 0.3333, 0.5, 0.4223], ["Si", 0.5, 0.8333, 0.4223], ["Si", 0.5, 0.3333, 0.4223], ["Si", 0.6667, 0.6667, 0.4223], ["Si", 0.8333, 0.0, 0.4223], ["Si", 0.6667, 0.1667, 0.4223], ["Si", 0.8333, 0.5, 0.4223], ["Si", 0.0, 0.8333, 0.4223], ["Si", 0.0, 0.3333, 0.4223], ["C", 1.0, 0.5, 0.409], ["C", 0.1667, 0.8333, 0.409], ["C", 0.0, 0.0, 0.409], ["C", 0.1667, 0.3333, 0.409], ["C", 0.3333, 0.6667, 0.409], ["C", 0.3333, 0.1667, 0.409], ["C", 0.5, 0.5, 0.409], ["C", 0.6667, 0.8333, 0.409], ["C", 0.5, 1.0, 0.409], ["C", 0.6667, 0.3333, 0.409], ["C", 0.8333, 0.6667, 0.409], ["C", 0.8333, 0.1667, 0.409], ["Si", 1.0, 0.5, 0.3687], ["Si", 0.1667, 0.8333, 0.3687], ["Si", 0.0, 0.0, 0.3687], ["Si", 0.1667, 0.3333, 0.3687], ["Si", 0.3333, 0.6667, 0.3687], ["Si", 0.3333, 0.1667, 0.3687], ["Si", 0.5, 0.5, 0.3687], ["Si", 0.6667, 0.8333, 0.3687], ["Si", 0.5, 1.0, 0.3687], ["Si", 0.6667, 0.3333, 0.3687], ["Si", 0.8333, 0.6667, 0.3687], ["Si", 0.8333, 0.1667, 0.3687], ["C", 0.1667, 0.6667, 0.3553], ["C", 0.3333, 0.0, 0.3553], ["C", 0.1667, 0.1667, 0.3553], ["C", 0.3333, 0.5, 0.3553], ["C", 0.5, 0.8333, 0.3553], ["C", 0.5, 0.3333, 0.3553], ["C", 0.6667, 0.6667, 0.3553], ["C", 0.8333, 0.0, 0.3553], ["C", 0.6667, 0.1667, 0.3553], ["C", 0.8333, 0.5, 0.3553], ["C", 0.0, 0.8333, 0.3553], ["C", 0.0, 0.3333, 0.3553], ["H", 0.1667, 0.6667, 0.3325], ["H", 0.3333, 0.0, 0.3325], ["H", 0.1667, 0.1667, 0.3325], ["H", 0.3333, 0.5, 0.3325], ["H", 0.5, 0.8333, 0.3325], ["H", 0.5, 0.3333, 0.3325], ["H", 0.6667, 0.6667, 0.3325], ["H", 0.8333, 0.0, 0.3325], ["H", 0.6667, 0.1667, 0.3325], ["H", 0.8333, 0.5, 0.3325], ["H", 0.0, 0.8333, 0.3325], ["H", 0.0, 0.3333, 0.3325], ["Si", 0.0082, 0.5103, 0.9984], ["Si", 0.1681, 0.8446, 0.0003], ["Si", 0.9978, 0.0057, 0.0005], ["Si", 0.1647, 0.3344, 0.0008], ["Si", 0.3335, 0.6691, 0.0008], ["Si", 0.3356, 0.172, 0.0006], ["Si", 0.4989, 0.5021, 0.0012], ["Si", 0.6647, 0.8366, 0.0012], ["Si", 0.4961, 0.0003, 0.001], ["Si", 0.6624, 0.3373, 0.9985], ["Si", 0.8332, 0.6741, 0.9987], ["Si", 0.8325, 0.1705, 0.0011], ["C", 0.1685, 0.6746, 0.0133], ["C", 0.3335, 0.0061, 0.0142], ["C", 0.1668, 0.1688, 0.0134], ["C", 0.3315, 0.5007, 0.0136], ["C", 0.4985, 0.8345, 0.0143], ["C", 0.5006, 0.3369, 0.0145], ["C", 0.6665, 0.6691, 0.0132], ["C", 0.8323, 0.0041, 0.0144], ["C", 0.6659, 0.1715, 0.0124], ["C", 0.8353, 0.5045, 0.0104], ["C", 0.9978, 0.8383, 0.0131], ["C", 0.0002, 0.3398, 0.0132], ["Si", 0.1668, 0.668, 0.0535], ["Si", 0.3332, 0.001, 0.0539], ["Si", 0.1668, 0.1668, 0.0537], ["Si", 0.3329, 0.4998, 0.0538], ["Si", 0.4996, 0.8333, 0.0539], ["Si", 0.5003, 0.3336, 0.054], ["Si", 0.667, 0.667, 0.0535], ["Si", 0.8332, 0.0006, 0.054], ["Si", 0.6666, 0.1679, 0.0533], ["Si", 0.8338, 0.5007, 0.0525], ["Si", 0.9993, 0.8342, 0.0534], ["Si", 0.0001, 0.335, 0.0536], ["C", 0.1667, 0.5, 0.0668], ["C", 0.3333, 0.8333, 0.0668], ["C", 0.1667, 1.0, 0.0668], ["C", 0.3333, 0.3333, 0.0668], ["C", 0.5, 0.6667, 0.0668], ["C", 0.5, 0.1667, 0.0668], ["C", 0.6667, 0.5, 0.0668], ["C", 0.8333, 0.8333, 0.0668], ["C", 0.6667, 1.0, 0.0668], ["C", 0.8333, 0.3333, 0.0668], ["C", 0.0, 0.6667, 0.0668], ["C", 0.0, 0.1667, 0.0668], ["Si", 0.1667, 0.5, 0.1071], ["Si", 0.3333, 0.8333, 0.1071], ["Si", 0.1667, 1.0, 0.1071], ["Si", 0.3333, 0.3333, 0.1071], ["Si", 0.5, 0.6667, 0.1071], ["Si", 0.5, 0.1667, 0.1071], ["Si", 0.6667, 0.5, 0.1071], ["Si", 0.8333, 0.8333, 0.1071], ["Si", 0.6667, 1.0, 0.1071], ["Si", 0.8333, 0.3333, 0.1071], ["Si", 0.0, 0.6667, 0.1071], ["Si", 0.0, 0.1667, 0.1071], ["C", 0.1667, 0.6667, 0.1205], ["C", 0.3333, 0.0, 0.1205], ["C", 0.1667, 0.1667, 0.1205], ["C", 0.3333, 0.5, 0.1205], ["C", 0.5, 0.8333, 0.1205], ["C", 0.5, 0.3333, 0.1205], ["C", 0.6667, 0.6667, 0.1205], ["C", 0.8333, 0.0, 0.1205], ["C", 0.6667, 0.1667, 0.1205], ["C", 0.8333, 0.5, 0.1205], ["C", 0.0, 0.8333, 0.1205], ["C", 0.0, 0.3333, 0.1205], ["Si", 0.1667, 0.6667, 0.1607], ["Si", 0.3333, 0.0, 0.1607], ["Si", 0.1667, 0.1667, 0.1607], ["Si", 0.3333, 0.5, 0.1607], ["Si", 0.5, 0.8333, 0.1607], ["Si", 0.5, 0.3333, 0.1607], ["Si", 0.6667, 0.6667, 0.1607], ["Si", 0.8333, 0.0, 0.1607], ["Si", 0.6667, 0.1667, 0.1607], ["Si", 0.8333, 0.5, 0.1607], ["Si", 0.0, 0.8333, 0.1607], ["Si", 0.0, 0.3333, 0.1607], ["C", 1.0, 0.5, 0.174], ["C", 0.1667, 0.8333, 0.174], ["C", 0.0, 0.0, 0.174], ["C", 0.1667, 0.3333, 0.174], ["C", 0.3333, 0.6667, 0.174], ["C", 0.3333, 0.1667, 0.174], ["C", 0.5, 0.5, 0.174], ["C", 0.6667, 0.8333, 0.174], ["C", 0.5, 1.0, 0.174], ["C", 0.6667, 0.3333, 0.174], ["C", 0.8333, 0.6667, 0.174], ["C", 0.8333, 0.1667, 0.174], ["Si", 1.0, 0.5, 0.2142], ["Si", 0.1667, 0.8333, 0.2142], ["Si", 0.0, 0.0, 0.2142], ["Si", 0.1667, 0.3333, 0.2142], ["Si", 0.3333, 0.6667, 0.2142], ["Si", 0.3333, 0.1667, 0.2142], ["Si", 0.5, 0.5, 0.2142], ["Si", 0.6667, 0.8333, 0.2142], ["Si", 0.5, 1.0, 0.2142], ["Si", 0.6667, 0.3333, 0.2142], ["Si", 0.8333, 0.6667, 0.2142], ["Si", 0.8333, 0.1667, 0.2142], ["C", 0.1667, 0.6667, 0.2277], ["C", 0.3333, 0.0, 0.2277], ["C", 0.1667, 0.1667, 0.2277], ["C", 0.3333, 0.5, 0.2277], ["C", 0.5, 0.8333, 0.2277], ["C", 0.5, 0.3333, 0.2277], ["C", 0.6667, 0.6667, 0.2277], ["C", 0.8333, 0.0, 0.2277], ["C", 0.6667, 0.1667, 0.2277], ["C", 0.8333, 0.5, 0.2277], ["C", 0.0, 0.8333, 0.2277], ["C", 0.0, 0.3333, 0.2277], ["H", 0.1667, 0.6667, 0.2504], ["H", 0.3333, 0.0, 0.2504], ["H", 0.1667, 0.1667, 0.2504], ["H", 0.3333, 0.5, 0.2504], ["H", 0.5, 0.8333, 0.2504], ["H", 0.5, 0.3333, 0.2504], ["H", 0.6667, 0.6667, 0.2504], ["H", 0.8333, 0.0, 0.2504], ["H", 0.6667, 0.1667, 0.2504], ["H", 0.8333, 0.5, 0.2504], ["H", 0.0, 0.8333, 0.2504], ["H", 0.0, 0.3333, 0.2504], ["Si", 0.3937, 0.3676, 0.8883], ["Si", 0.6218, 0.8823, 0.8104], ["O", 0.6994, 0.8433, 0.7223], ["O", 0.5379, 0.1987, 0.7222], ["O", 0.1265, 0.9819, 0.8512], ["O", 0.1492, 0.5304, 0.7473], ["O", 0.4166, 0.5309, 0.8826], ["O", 0.571, 0.183, 0.656], ["O", 0.4871, 0.9899, 0.9672], ["O", 0.5173, 0.3835, 0.6688], ["Si", 0.8871, 0.046, 0.8956], ["Si", 0.4886, 0.343, 0.9517], ["O", 0.7765, 0.1321, 0.886], ["Zn", 0.1744, 0.7901, 0.8882], ["O", 0.5666, 0.9798, 0.7404], ["O", 0.1893, 0.2265, 0.675], ["Zn", 0.5143, 0.3753, 0.7099], ["O", 0.3248, 0.6492, 0.9663], ["O", 0.6497, 0.3611, 0.6165], ["O", 0.7512, 0.9141, 0.9137], ["O", 0.6256, 0.5647, 0.723], ["Si", 0.8774, 0.473, 0.8266], ["O", 0.1843, 0.4856, 0.9186], ["O", 0.6688, 0.8678, 0.7771], ["O", 0.9948, 0.7369, 0.7569], ["O", 0.3477, 0.7078, 0.7057], ["O", 0.7902, 0.6982, 0.8664], ["Zn", 0.3385, 0.0654, 0.7164], ["O", 0.2403, 0.1106, 0.8], ["O", 0.6754, 0.8279, 0.6198], ["O", 0.2526, 0.7234, 0.6577], ["Si", 0.3785, 0.7082, 0.6724], ["O", 0.0323, 0.2243, 0.7171], ["O", 0.2867, 0.2193, 0.7278], ["Zn", 0.5903, 0.6499, 0.8604], ["O", 0.8417, 0.6912, 0.9636], ["O", 0.7035, 0.3861, 0.8331], ["Si", 0.3937, 0.861, 0.8423], ["O", 0.1364, 0.8236, 0.8077], ["O", 0.0163, 0.7255, 0.6594], ["O", 0.6654, 0.793, 0.8318], ["O", 0.3581, 0.1615, 0.6176], ["Zn", 0.1716, 0.1555, 0.766], ["O", 0.2637, 0.7246, 0.8601], ["O", 0.2973, 0.9839, 0.6606], ["O", 0.1777, 0.8395, 0.6158], ["O", 0.4473, 0.8159, 0.8137], ["Zn", 0.8845, 0.876, 0.841], ["O", 0.8261, 0.0005, 0.6646], ["O", 0.7412, 0.1464, 0.6991], ["Si", 0.1983, 0.2777, 0.707], ["O", 0.36, 0.9892, 0.8353], ["O", 0.7971, 0.4653, 0.6607], ["O", 0.1389, 0.3128, 0.966], ["Si", 0.2976, 0.5862, 0.7308], ["O", 0.2974, 0.449, 0.7154], ["O", 0.6647, 0.838, 0.9669], ["Zn", 0.6305, 0.9652, 0.9429], ["O", 0.5283, 0.0122, 0.9159], ["Zn", 0.8094, 0.8261, 0.9418], ["Si", 0.862, 0.607, 0.8787], ["Si", 0.4222, 0.0805, 0.6373], ["O", 0.9824, 0.1829, 0.9184], ["O", 0.4642, 0.3535, 0.9183], ["Si", 0.6253, 0.3411, 0.8635], ["O", 0.5676, 0.1783, 0.872], ["O", 0.6903, 0.7169, 0.6723], ["O", 0.6343, 0.3413, 0.9636], ["Si", 0.1576, 0.0482, 0.8845], ["Zn", 0.0041, 0.3362, 0.7463], ["O", 0.2554, 0.9912, 0.9002], ["Zn", 0.8932, 0.9718, 0.7753], ["Zn", 0.3416, 0.9602, 0.9373], ["O", 0.1937, 0.3568, 0.6186], ["O", 0.4914, 0.3701, 0.8616], ["O", 0.7149, 0.0561, 0.8153], ["O", 0.2271, 0.7423, 0.9259], ["O", 0.0166, 0.9833, 0.7439], ["O", 0.3611, 0.5532, 0.6623], ["Si", 0.9082, 0.5915, 0.639], ["Si", 0.0274, 0.8474, 0.7305], ["O", 0.8937, 0.7731, 0.7082], ["O", 0.7833, 0.2486, 0.7514], ["Zn", 0.853, 0.1765, 0.8456], ["Si", 0.6013, 0.0598, 0.8854], ["Si", 0.1969, 0.5961, 0.9426], ["O", 0.4792, 0.9943, 0.6173], ["O", 0.8299, 0.1793, 0.6207], ["Si", 0.6881, 0.845, 0.6541], ["O", 0.989, 0.526, 0.6189], ["O", 0.9546, 0.5776, 0.8543], ["Si", 0.1827, 0.8187, 0.6497], ["O", 0.9221, 0.3499, 0.8224], ["O", 0.2359, 0.2266, 0.8849], ["Zn", 0.0553, 0.128, 0.6474], ["O", 0.5302, 0.9209, 0.8642], ["O", 0.0043, 0.9781, 0.9011], ["O", 0.3367, 0.6428, 0.6147], ["O", 0.4394, 0.6834, 0.7517], ["Si", 0.5814, 0.8378, 0.7462], ["O", 0.041, 0.5367, 0.9627], ["O", 0.9018, 0.5727, 0.7995], ["O", 0.8469, 0.168, 0.9658], ["Zn", 0.0149, 0.7123, 0.9436], ["Si", 0.3411, 0.506, 0.6295], ["Zn", 0.8355, 0.2121, 0.7887], ["Si", 0.218, 0.9868, 0.8213], ["Si", 0.7218, 0.7085, 0.7062], ["O", 0.7337, 0.4475, 0.8884], ["Si", 0.6285, 0.3609, 0.6511], ["O", 0.5395, 0.8434, 0.6647], ["O", 0.3532, 0.1926, 0.9653], ["O", 0.9969, 0.1833, 0.7772], ["Zn", 0.7414, 0.1414, 0.6572], ["Zn", 0.8611, 0.0507, 0.7058], ["O", 0.8335, 0.656, 0.6177], ["Si", 0.6584, 0.1496, 0.7279], ["O", 0.9751, 0.6908, 0.9038], ["O", 0.9183, 0.053, 0.8606], ["O", 0.9895, 0.0273, 0.9649], ["O", 0.4786, 0.4981, 0.6165], ["Si", 0.9952, 0.1775, 0.9517], ["O", 0.0095, 0.9999, 0.6184], ["O", 0.9045, 0.8331, 0.8011], ["O", 0.1676, 0.8666, 0.9662], ["Si", 0.9834, 0.7424, 0.7906], ["O", 0.4929, 0.484, 0.9664], ["O", 0.1771, 0.8897, 0.7157], ["Zn", 0.269, 0.5852, 0.885]]}, "structure_after_r2scan": {"lattice_angstrom": [[9.228, 5.328, 0.0], [-9.228, 5.328, 0.0], [0.0, 0.0, 47.009]], "sites_fractional": [["Si", 0.9989, 0.5026, 0.5835], ["Si", 0.1678, 0.8326, 0.5814], ["Si", 0.0017, 0.9995, 0.5843], ["Si", 0.1682, 0.3327, 0.5823], ["Si", 0.333, 0.6626, 0.5807], ["Si", 0.337, 0.1645, 0.5824], ["Si", 0.4985, 0.4982, 0.5815], ["Si", 0.6691, 0.8314, 0.5849], ["Si", 0.4974, 0.9971, 0.582], ["Si", 0.664, 0.3358, 0.5823], ["Si", 0.8334, 0.664, 0.5828], ["Si", 0.8307, 0.1676, 0.586], ["C", 0.1666, 0.6654, 0.5691], ["C", 0.3331, 0.9986, 0.5684], ["C", 0.169, 0.1661, 0.5703], ["C", 0.3324, 0.4969, 0.5676], ["C", 0.5023, 0.8323, 0.5703], ["C", 0.4982, 0.3325, 0.5687], ["C", 0.6674, 0.6659, 0.5702], ["C", 0.8333, 0.0004, 0.5714], ["C", 0.665, 0.1669, 0.5705], ["C", 0.8327, 0.4985, 0.569], ["C", 0.9994, 0.8321, 0.5698], ["C", 0.0, 0.3339, 0.5715], ["Si", 0.1662, 0.6659, 0.5292], ["Si", 0.3333, 1.0, 0.5289], ["Si", 0.1672, 0.1665, 0.5297], ["Si", 0.3328, 0.4988, 0.5285], ["Si", 0.5011, 0.8335, 0.5297], ["Si", 0.4993, 0.333, 0.529], ["Si", 0.6671, 0.6669, 0.5297], ["Si", 0.833, 0.0, 0.5305], ["Si", 0.6666, 0.1668, 0.53], ["Si", 0.8333, 0.4996, 0.5293], ["Si", 0.9995, 0.8331, 0.5297], ["Si", 0.9997, 0.3333, 0.5303], ["C", 0.1667, 0.5, 0.5161], ["C", 0.3333, 0.8333, 0.5161], ["C", 0.1667, 1.0, 0.5161], ["C", 0.3333, 0.3333, 0.5161], ["C", 0.5, 0.6667, 0.5161], ["C", 0.5, 0.1667, 0.5161], ["C", 0.6667, 0.5, 0.5161], ["C", 0.8333, 0.8333, 0.5161], ["C", 0.6667, 1.0, 0.5161], ["C", 0.8333, 0.3333, 0.5161], ["C", 0.0, 0.6667, 0.5161], ["C", 0.0, 0.1667, 0.5161], ["Si", 0.1667, 0.5, 0.4758], ["Si", 0.3333, 0.8333, 0.4758], ["Si", 0.1667, 1.0, 0.4758], ["Si", 0.3333, 0.3333, 0.4758], ["Si", 0.5, 0.6667, 0.4758], ["Si", 0.5, 0.1667, 0.4758], ["Si", 0.6667, 0.5, 0.4758], ["Si", 0.8333, 0.8333, 0.4758], ["Si", 0.6667, 1.0, 0.4758], ["Si", 0.8333, 0.3333, 0.4758], ["Si", 0.0, 0.6667, 0.4758], ["Si", 0.0, 0.1667, 0.4758], ["C", 0.1667, 0.6667, 0.4624], ["C", 0.3333, 0.0, 0.4624], ["C", 0.1667, 0.1667, 0.4624], ["C", 0.3333, 0.5, 0.4624], ["C", 0.5, 0.8333, 0.4624], ["C", 0.5, 0.3333, 0.4624], ["C", 0.6667, 0.6667, 0.4624], ["C", 0.8333, 0.0, 0.4624], ["C", 0.6667, 0.1667, 0.4624], ["C", 0.8333, 0.5, 0.4624], ["C", 0.0, 0.8333, 0.4624], ["C", 0.0, 0.3333, 0.4624], ["Si", 0.1667, 0.6667, 0.4223], ["Si", 0.3333, 0.0, 0.4223], ["Si", 0.1667, 0.1667, 0.4223], ["Si", 0.3333, 0.5, 0.4223], ["Si", 0.5, 0.8333, 0.4223], ["Si", 0.5, 0.3333, 0.4223], ["Si", 0.6667, 0.6667, 0.4223], ["Si", 0.8333, 0.0, 0.4223], ["Si", 0.6667, 0.1667, 0.4223], ["Si", 0.8333, 0.5, 0.4223], ["Si", 0.0, 0.8333, 0.4223], ["Si", 0.0, 0.3333, 0.4223], ["C", 1.0, 0.5, 0.409], ["C", 0.1667, 0.8333, 0.409], ["C", 0.0, 0.0, 0.409], ["C", 0.1667, 0.3333, 0.409], ["C", 0.3333, 0.6667, 0.409], ["C", 0.3333, 0.1667, 0.409], ["C", 0.5, 0.5, 0.409], ["C", 0.6667, 0.8333, 0.409], ["C", 0.5, 1.0, 0.409], ["C", 0.6667, 0.3333, 0.409], ["C", 0.8333, 0.6667, 0.409], ["C", 0.8333, 0.1667, 0.409], ["Si", 1.0, 0.5, 0.3687], ["Si", 0.1667, 0.8333, 0.3687], ["Si", 0.0, 0.0, 0.3687], ["Si", 0.1667, 0.3333, 0.3687], ["Si", 0.3333, 0.6667, 0.3687], ["Si", 0.3333, 0.1667, 0.3687], ["Si", 0.5, 0.5, 0.3687], ["Si", 0.6667, 0.8333, 0.3687], ["Si", 0.5, 1.0, 0.3687], ["Si", 0.6667, 0.3333, 0.3687], ["Si", 0.8333, 0.6667, 0.3687], ["Si", 0.8333, 0.1667, 0.3687], ["C", 0.1667, 0.6667, 0.3553], ["C", 0.3333, 0.0, 0.3553], ["C", 0.1667, 0.1667, 0.3553], ["C", 0.3333, 0.5, 0.3553], ["C", 0.5, 0.8333, 0.3553], ["C", 0.5, 0.3333, 0.3553], ["C", 0.6667, 0.6667, 0.3553], ["C", 0.8333, 0.0, 0.3553], ["C", 0.6667, 0.1667, 0.3553], ["C", 0.8333, 0.5, 0.3553], ["C", 0.0, 0.8333, 0.3553], ["C", 0.0, 0.3333, 0.3553], ["H", 0.1667, 0.6667, 0.3325], ["H", 0.3333, 0.0, 0.3325], ["H", 0.1667, 0.1667, 0.3325], ["H", 0.3333, 0.5, 0.3325], ["H", 0.5, 0.8333, 0.3325], ["H", 0.5, 0.3333, 0.3325], ["H", 0.6667, 0.6667, 0.3325], ["H", 0.8333, 0.0, 0.3325], ["H", 0.6667, 0.1667, 0.3325], ["H", 0.8333, 0.5, 0.3325], ["H", 0.0, 0.8333, 0.3325], ["H", 0.0, 0.3333, 0.3325], ["Si", 0.0078, 0.5057, 0.9986], ["Si", 0.1683, 0.8404, 0.9999], ["Si", 0.9978, 0.0018, 0.0006], ["Si", 0.1639, 0.3302, 0.0007], ["Si", 0.3332, 0.6652, 0.0008], ["Si", 0.3347, 0.1687, 0.0007], ["Si", 0.4987, 0.499, 0.0008], ["Si", 0.6646, 0.8327, 0.0013], ["Si", 0.4969, 0.9987, 0.0005], ["Si", 0.6625, 0.3339, 0.9986], ["Si", 0.8337, 0.6696, 0.9988], ["Si", 0.8325, 0.1669, 0.0007], ["C", 0.1683, 0.6711, 0.0132], ["C", 0.3336, 0.003, 0.0139], ["C", 0.1666, 0.1659, 0.0136], ["C", 0.3314, 0.4975, 0.0134], ["C", 0.4983, 0.8323, 0.0139], ["C", 0.5004, 0.3343, 0.0145], ["C", 0.6665, 0.6658, 0.0131], ["C", 0.832, 0.0009, 0.0143], ["C", 0.6664, 0.1688, 0.0122], ["C", 0.8353, 0.5009, 0.0105], ["C", 0.9983, 0.835, 0.013], ["C", 0.9998, 0.3361, 0.0131], ["Si", 0.1669, 0.6675, 0.0534], ["Si", 0.3332, 0.0004, 0.0537], ["Si", 0.1668, 0.1662, 0.0537], ["Si", 0.3328, 0.499, 0.0537], ["Si", 0.4993, 0.8329, 0.0537], ["Si", 0.5001, 0.3332, 0.0539], ["Si", 0.6669, 0.6662, 0.0535], ["Si", 0.8331, 0.0, 0.0539], ["Si", 0.6667, 0.1673, 0.0531], ["Si", 0.8338, 0.4999, 0.0525], ["Si", 0.9994, 0.8337, 0.0534], ["Si", 0.9999, 0.3343, 0.0535], ["C", 0.1667, 0.5, 0.0668], ["C", 0.3333, 0.8333, 0.0668], ["C", 0.1667, 1.0, 0.0668], ["C", 0.3333, 0.3333, 0.0668], ["C", 0.5, 0.6667, 0.0668], ["C", 0.5, 0.1667, 0.0668], ["C", 0.6667, 0.5, 0.0668], ["C", 0.8333, 0.8333, 0.0668], ["C", 0.6667, 1.0, 0.0668], ["C", 0.8333, 0.3333, 0.0668], ["C", 0.0, 0.6667, 0.0668], ["C", 0.0, 0.1667, 0.0668], ["Si", 0.1667, 0.5, 0.1071], ["Si", 0.3333, 0.8333, 0.1071], ["Si", 0.1667, 1.0, 0.1071], ["Si", 0.3333, 0.3333, 0.1071], ["Si", 0.5, 0.6667, 0.1071], ["Si", 0.5, 0.1667, 0.1071], ["Si", 0.6667, 0.5, 0.1071], ["Si", 0.8333, 0.8333, 0.1071], ["Si", 0.6667, 1.0, 0.1071], ["Si", 0.8333, 0.3333, 0.1071], ["Si", 0.0, 0.6667, 0.1071], ["Si", 0.0, 0.1667, 0.1071], ["C", 0.1667, 0.6667, 0.1205], ["C", 0.3333, 0.0, 0.1205], ["C", 0.1667, 0.1667, 0.1205], ["C", 0.3333, 0.5, 0.1205], ["C", 0.5, 0.8333, 0.1205], ["C", 0.5, 0.3333, 0.1205], ["C", 0.6667, 0.6667, 0.1205], ["C", 0.8333, 0.0, 0.1205], ["C", 0.6667, 0.1667, 0.1205], ["C", 0.8333, 0.5, 0.1205], ["C", 0.0, 0.8333, 0.1205], ["C", 0.0, 0.3333, 0.1205], ["Si", 0.1667, 0.6667, 0.1607], ["Si", 0.3333, 0.0, 0.1607], ["Si", 0.1667, 0.1667, 0.1607], ["Si", 0.3333, 0.5, 0.1607], ["Si", 0.5, 0.8333, 0.1607], ["Si", 0.5, 0.3333, 0.1607], ["Si", 0.6667, 0.6667, 0.1607], ["Si", 0.8333, 0.0, 0.1607], ["Si", 0.6667, 0.1667, 0.1607], ["Si", 0.8333, 0.5, 0.1607], ["Si", 0.0, 0.8333, 0.1607], ["Si", 0.0, 0.3333, 0.1607], ["C", 1.0, 0.5, 0.174], ["C", 0.1667, 0.8333, 0.174], ["C", 0.0, 0.0, 0.174], ["C", 0.1667, 0.3333, 0.174], ["C", 0.3333, 0.6667, 0.174], ["C", 0.3333, 0.1667, 0.174], ["C", 0.5, 0.5, 0.174], ["C", 0.6667, 0.8333, 0.174], ["C", 0.5, 1.0, 0.174], ["C", 0.6667, 0.3333, 0.174], ["C", 0.8333, 0.6667, 0.174], ["C", 0.8333, 0.1667, 0.174], ["Si", 1.0, 0.5, 0.2142], ["Si", 0.1667, 0.8333, 0.2142], ["Si", 0.0, 0.0, 0.2142], ["Si", 0.1667, 0.3333, 0.2142], ["Si", 0.3333, 0.6667, 0.2142], ["Si", 0.3333, 0.1667, 0.2142], ["Si", 0.5, 0.5, 0.2142], ["Si", 0.6667, 0.8333, 0.2142], ["Si", 0.5, 1.0, 0.2142], ["Si", 0.6667, 0.3333, 0.2142], ["Si", 0.8333, 0.6667, 0.2142], ["Si", 0.8333, 0.1667, 0.2142], ["C", 0.1667, 0.6667, 0.2277], ["C", 0.3333, 0.0, 0.2277], ["C", 0.1667, 0.1667, 0.2277], ["C", 0.3333, 0.5, 0.2277], ["C", 0.5, 0.8333, 0.2277], ["C", 0.5, 0.3333, 0.2277], ["C", 0.6667, 0.6667, 0.2277], ["C", 0.8333, 0.0, 0.2277], ["C", 0.6667, 0.1667, 0.2277], ["C", 0.8333, 0.5, 0.2277], ["C", 0.0, 0.8333, 0.2277], ["C", 0.0, 0.3333, 0.2277], ["H", 0.1667, 0.6667, 0.2504], ["H", 0.3333, 0.0, 0.2504], ["H", 0.1667, 0.1667, 0.2504], ["H", 0.3333, 0.5, 0.2504], ["H", 0.5, 0.8333, 0.2504], ["H", 0.5, 0.3333, 0.2504], ["H", 0.6667, 0.6667, 0.2504], ["H", 0.8333, 0.0, 0.2504], ["H", 0.6667, 0.1667, 0.2504], ["H", 0.8333, 0.5, 0.2504], ["H", 0.0, 0.8333, 0.2504], ["H", 0.0, 0.3333, 0.2504], ["Si", 0.396, 0.3483, 0.8877], ["Si", 0.6233, 0.857, 0.8101], ["O", 0.7103, 0.8297, 0.7218], ["O", 0.5451, 0.1833, 0.7226], ["O", 0.1273, 0.9532, 0.8519], ["O", 0.1573, 0.5017, 0.7497], ["O", 0.4129, 0.5074, 0.8808], ["O", 0.5747, 0.1765, 0.6556], ["O", 0.4925, 0.9936, 0.9665], ["O", 0.5257, 0.378, 0.6693], ["Si", 0.89, 0.0252, 0.8958], ["Si", 0.4882, 0.3363, 0.952], ["O", 0.7769, 0.1104, 0.8854], ["Zn", 0.1775, 0.7718, 0.8876], ["O", 0.5742, 0.9622, 0.7392], ["O", 0.2156, 0.2099, 0.6764], ["Zn", 0.5364, 0.3617, 0.7098], ["O", 0.3251, 0.6434, 0.9664], ["O", 0.6492, 0.3555, 0.6162], ["O", 0.753, 0.8943, 0.9132], ["O", 0.6352, 0.5519, 0.7224], ["Si", 0.8811, 0.4456, 0.8272], ["O", 0.1846, 0.4719, 0.9193], ["O", 0.6735, 0.8478, 0.7767], ["O", 0.9951, 0.7082, 0.7572], ["O", 0.3299, 0.6786, 0.7063], ["O", 0.7892, 0.6671, 0.8657], ["Zn", 0.343, 0.0491, 0.7181], ["O", 0.2409, 0.0864, 0.801], ["O", 0.6696, 0.818, 0.6198], ["O", 0.2548, 0.7192, 0.6581], ["Si", 0.3696, 0.6887, 0.6733], ["O", 0.0418, 0.203, 0.7163], ["O", 0.2915, 0.1983, 0.7301], ["Zn", 0.5895, 0.6165, 0.8588], ["O", 0.8425, 0.6812, 0.9635], ["O", 0.7079, 0.3534, 0.8343], ["Si", 0.3965, 0.8376, 0.8416], ["O", 0.138, 0.7984, 0.8077], ["O", 0.0189, 0.7222, 0.6589], ["O", 0.6645, 0.7638, 0.8309], ["O", 0.3558, 0.1564, 0.6178], ["Zn", 0.176, 0.1333, 0.7671], ["O", 0.2671, 0.704, 0.8599], ["O", 0.2991, 0.9793, 0.6604], ["O", 0.1803, 0.8356, 0.6157], ["O", 0.4488, 0.7921, 0.8128], ["Zn", 0.8826, 0.8481, 0.8415], ["O", 0.816, 0.9857, 0.6636], ["O", 0.7497, 0.1391, 0.6986], ["Si", 0.211, 0.2584, 0.7081], ["O", 0.363, 0.9659, 0.8347], ["O", 0.8029, 0.4597, 0.66], ["O", 0.1367, 0.3056, 0.9659], ["Si", 0.3014, 0.5631, 0.7315], ["O", 0.3076, 0.4299, 0.7159], ["O", 0.664, 0.8295, 0.967], ["Zn", 0.6313, 0.9555, 0.9437], ["O", 0.5225, 0.9736, 0.9146], ["Zn", 0.8049, 0.8111, 0.9426], ["Si", 0.8645, 0.5809, 0.8791], ["Si", 0.4243, 0.0766, 0.6372], ["O", 0.983, 0.1658, 0.9181], ["O", 0.4658, 0.3408, 0.9182], ["Si", 0.6288, 0.3153, 0.8647], ["O", 0.5607, 0.1515, 0.8736], ["O", 0.7004, 0.706, 0.6718], ["O", 0.6339, 0.3353, 0.9636], ["Si", 0.1607, 0.0274, 0.8845], ["Zn", 0.0121, 0.3083, 0.7471], ["O", 0.2603, 0.9732, 0.9001], ["Zn", 0.8961, 0.945, 0.7754], ["Zn", 0.3423, 0.9432, 0.937], ["O", 0.1941, 0.3465, 0.6183], ["O", 0.5015, 0.355, 0.8619], ["O", 0.7181, 0.0304, 0.8154], ["O", 0.2265, 0.7278, 0.9256], ["O", 0.0261, 0.9595, 0.7457], ["O", 0.3467, 0.5333, 0.6622], ["Si", 0.9112, 0.5883, 0.6385], ["Si", 0.034, 0.8246, 0.7313], ["O", 0.9036, 0.7571, 0.7082], ["O", 0.7908, 0.2273, 0.7515], ["Zn", 0.8569, 0.1526, 0.8454], ["Si", 0.6014, 0.0337, 0.8851], ["Si", 0.1954, 0.5833, 0.943], ["O", 0.4793, 0.9905, 0.617], ["O", 0.8269, 0.1793, 0.6198], ["Si", 0.6839, 0.8285, 0.6542], ["O", 0.9923, 0.5246, 0.6183], ["O", 0.9578, 0.5506, 0.8549], ["Si", 0.1854, 0.8139, 0.6495], ["O", 0.9281, 0.3247, 0.8222], ["O", 0.2404, 0.2055, 0.8833], ["Zn", 0.1206, 0.1382, 0.6437], ["O", 0.5362, 0.9004, 0.8625], ["O", 0.0098, 0.9615, 0.9016], ["O", 0.3323, 0.6347, 0.6146], ["O", 0.4492, 0.667, 0.7502], ["Si", 0.5908, 0.8215, 0.7454], ["O", 0.0406, 0.5273, 0.9628], ["O", 0.9027, 0.5453, 0.8003], ["O", 0.8468, 0.1612, 0.9653], ["Zn", 0.0157, 0.7042, 0.9433], ["Si", 0.3388, 0.4989, 0.629], ["Zn", 0.8347, 0.1852, 0.7888], ["Si", 0.2183, 0.9607, 0.8217], ["Si", 0.7324, 0.6961, 0.7056], ["O", 0.7394, 0.4208, 0.8892], ["Si", 0.6345, 0.3544, 0.6507], ["O", 0.5334, 0.8172, 0.6663], ["O", 0.3511, 0.1886, 0.9655], ["O", 0.9978, 0.157, 0.7773], ["Zn", 0.7468, 0.1313, 0.6563], ["Zn", 0.8693, 0.0417, 0.7025], ["O", 0.8342, 0.6517, 0.6176], ["Si", 0.6663, 0.1336, 0.7277], ["O", 0.9775, 0.6718, 0.9035], ["O", 0.9194, 0.0273, 0.8607], ["O", 0.9895, 0.02, 0.9651], ["O", 0.4781, 0.4944, 0.6164], ["Si", 0.995, 0.1686, 0.9516], ["O", 0.0137, 0.0013, 0.6182], ["O", 0.9047, 0.8048, 0.8015], ["O", 0.1682, 0.858, 0.9657], ["Si", 0.9838, 0.7146, 0.7909], ["O", 0.4937, 0.4793, 0.9659], ["O", 0.1861, 0.8695, 0.7171], ["Zn", 0.2717, 0.5675, 0.8857]]}, "definitions": "The barrier for holes is the channel's valence edge less the insulator's, and that for electrons is the insulator's conduction edge less the channel's. By our own rule, the glass's valence edge passes over one filled level for every 20 anions, which in oxides usually puts it 0.2 to 0.7 eV under the highest, and with nitrogen can put it further. Its conduction edge passes over up to as many empty levels that are spread over fewer than ten atoms.", "run_times": ["r²SCAN and HSE06 on the channel's crystal (8 atoms): 8 s on 16 vCPUs (Intel Xeon).", "melt, quench and vibrations of the glass with PET-MAD, 6 runs (122 atoms): 2,697 to 2,878 s each on 4 vCPUs (AMD EPYC).", "r²SCAN relaxation of the glass in the DFT code, 6 runs (122 atoms): 126 to 571 s each on 16 vCPUs (AMD EPYC).", "levels of the glass in the DFT code, once with HSE06 and twice with dielectric-dependent PBE0, 6 runs (122 atoms): 327 to 567 s each on 16 vCPUs (AMD EPYC, Intel Xeon).", "melt and quench of the insulator on the channel with PET-MAD, 10 runs (297 atoms): 1,307 to 3,585 s each on 16 vCPUs (AMD EPYC).", "r²SCAN relaxation of the stack in the DFT code, 10 runs (393 atoms): 208 to 593 s each on 16 vCPUs (Intel Xeon)."]}